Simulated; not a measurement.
{"series": "Ag adatoms on metals' bcc (100) faces", "what_changes": "the substrate's metal", "about": "These values are gathered from the members' own records, and the series may have further members that aren't given here. A pair of members is compared in the methods that have both. The methods disagree on it if two put it in opposite orders, each by more than any stated margin, and it's otherwise too close to tell if one is within that margin. Signs are counted likewise. A percentage is null where the mean size is within the margin. Agreement between methods doesn't show that they're right.", "quantities": [{"quantity": "barrier for hopping, in the easiest direction, in eV", "methods_and_checks": ["Plane-wave PAW in the DFT code. Sites and paths were searched on a learned potential that was corrected to each member's first method, and were converged in every semilocal one, while any hybrid's values are single points. A barrier for hopping is the highest saddle on the lowest route that was found from the adatom's lowest site to a copy of it, less that site's energy. On flat faces, mostly of metals, r²SCAN+rVV10's barriers have a median error of 26% against 87 measurements, which misses our mark of 20%."], "members": [{"member": "Fe(100)", "RPBE": 0.348, "r²SCAN+rVV10": 0.471}, {"member": "Nb(100)", "r²SCAN+rVV10": 0.532, "PBEsol": 0.557, "RPBE": 0.39}, {"member": "Mo(100)", "note": "Its own record lists a doubt.", "PBEsol": 0.469, "r²SCAN+rVV10": 0.45, "RPBE": 0.36}, {"member": "Ta(100)", "r²SCAN+rVV10": 0.534, "PBEsol": 0.555, "RPBE": 0.372}, {"member": "W(100)", "note": "Its own record lists a doubt.", "r²SCAN+rVV10": 0.453, "PBEsol": 0.504, "RPBE": 0.29}], "agreement": {"margin": 0.02, "r²SCAN+rVV10 against RPBE": {"on_each_member's_sign": {"agree": 5, "disagree": 0}, "on_each_pair's_order": {"agree": 5, "disagree": 0, "too_close_to_tell": 5}, "mean_difference": 0.136, "mean_absolute_difference_as_percent_of_the_mean_size": 38.6, "mean_absolute_difference_in_changes_between_members_as_percent_of_their_mean_size": 82.6}, "PBEsol against RPBE": {"on_each_member's_sign": {"agree": 4, "disagree": 0}, "on_each_pair's_order": {"agree": 3, "disagree": 1, "too_close_to_tell": 2}, "mean_difference": 0.168, "mean_absolute_difference_as_percent_of_the_mean_size": 47.7, "mean_absolute_difference_in_changes_between_members_as_percent_of_their_mean_size": 106.1}}}, {"quantity": "adsorption energy, in eV", "methods_and_checks": ["Plane-wave PAW in the DFT code. Sites and paths were searched on a learned potential that was corrected to each member's first method, and were converged in every semilocal one, while any hybrid's values are single points. An adsorption energy is from the clean slab and the free atom, and is negative where the atom binds. Against 26 measured adsorption energies of metal atoms, nearly all on metals, r²SCAN+rVV10's median error is 26% (0.53 eV; always guessing the measured median gives 15%), and it binds too strongly in 21. That misses our mark of 10%."], "members": [{"member": "Fe(100)", "RPBE": -2.091, "r²SCAN+rVV10": -2.853}, {"member": "Nb(100)", "r²SCAN+rVV10": -3.215, "PBEsol": -3.232, "RPBE": -2.404}, {"member": "Mo(100)", "note": "Its own record lists a doubt.", "PBEsol": -3.277, "r²SCAN+rVV10": -3.299, "RPBE": -2.432}, {"member": "Ta(100)", "r²SCAN+rVV10": -3.282, "PBEsol": -3.276, "RPBE": -2.439}, {"member": "W(100)", "note": "Its own record lists a doubt.", "r²SCAN+rVV10": -3.457, "PBEsol": -3.418, "RPBE": -2.548}], "agreement": {"margin": 0.02, "all methods": {"on_each_member's_sign": {"agree": 5, "disagree": 0}, "on_each_pair's_order": {"agree": 9, "disagree": 0, "too_close_to_tell": 1}}, "r²SCAN+rVV10 against RPBE": {"on_each_member's_sign": {"agree": 5, "disagree": 0}, "on_each_pair's_order": {"agree": 9, "disagree": 0, "too_close_to_tell": 1}, "mean_difference": -0.838, "mean_absolute_difference_as_percent_of_the_mean_size": 35.2, "mean_absolute_difference_in_changes_between_members_as_percent_of_their_mean_size": 36.9}, "PBEsol against RPBE": {"on_each_member's_sign": {"agree": 4, "disagree": 0}, "on_each_pair's_order": {"agree": 5, "disagree": 0, "too_close_to_tell": 1}, "mean_difference": -0.845, "mean_absolute_difference_as_percent_of_the_mean_size": 34.4, "mean_absolute_difference_in_changes_between_members_as_percent_of_their_mean_size": 30.5}}}, {"quantity": "barrier for hopping, in any other direction, in eV", "methods_and_checks": ["Plane-wave PAW in the DFT code. Sites and paths were searched on a learned potential that was corrected to each member's first method, and were converged in every semilocal one, while any hybrid's values are single points. A barrier for hopping is the highest saddle on the lowest route that was found from the adatom's lowest site to a copy of it, less that site's energy. On flat faces, mostly of metals, r²SCAN+rVV10's barriers have a median error of 26% against 87 measurements, which misses our mark of 20%."], "members": [{"member": "Mo(100)", "note": "Its own record lists a doubt.", "PBEsol": 0.526, "r²SCAN+rVV10": 0.485, "RPBE": 0.361}, {"member": "W(100)", "note": "Its own record lists a doubt.", "r²SCAN+rVV10": 0.477, "PBEsol": 0.515, "RPBE": 0.388}], "agreement": {"margin": 0.02, "all methods": {"on_each_member's_sign": {"agree": 2, "disagree": 0}, "on_each_pair's_order": {"agree": 0, "disagree": 0, "too_close_to_tell": 1}}, "r²SCAN+rVV10 against PBEsol": {"on_each_member's_sign": {"agree": 2, "disagree": 0}, "on_each_pair's_order": {"agree": 0, "disagree": 0, "too_close_to_tell": 1}, "mean_difference": -0.0395, "mean_absolute_difference_as_percent_of_the_mean_size": 7.6, "mean_absolute_difference_in_changes_between_members_as_percent_of_their_mean_size": null}, "RPBE against PBEsol": {"on_each_member's_sign": {"agree": 2, "disagree": 0}, "on_each_pair's_order": {"agree": 0, "disagree": 0, "too_close_to_tell": 1}, "mean_difference": -0.146, "mean_absolute_difference_as_percent_of_the_mean_size": 28.0, "mean_absolute_difference_in_changes_between_members_as_percent_of_their_mean_size": null}}}]}